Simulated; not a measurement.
{"formula": "AgInS2", "space_group": "R-3m", "property": "orbital make-up of the electronic states", "method": {"name": "r²SCAN, with Löwdin's projections of the states", "program": "our DFT code", "known_error": "In our tests on 61 crystals, our DFT code and VASP agreed within 0.05 eV on a centre and 1 point on a share nine times in ten, but another choice of orbitals often changes a share by 10 to 60% of itself, and typically moves a centre by 0.1 eV, or by 0.3 for an early metal's d and 0.7 for a metal's p."}, "notes": ["Our DFT code projects the states on free atoms' orbitals, made orthogonal by Löwdin's method, and our own script averages over energy, so counts and shares are approximate.", "A shell's centre is the mean energy of the middle 80% of its filled states, over all its element's atoms, and its marks are the means around their 10% and 90% points. Its count includes its share of the bonds, so a formally empty shell has one too.", "Energies are from the valence-band top, and states are counted down to −12 eV, or −17 for In 5s, In 5p and S 3p. A shell may have gaps between its marks, so its centre is a mean and needn't be a level. Weight in a distant band can pull a mark far out, and the centre too.", "The shares of the highest filled and the lowest empty state are means over any states that are degenerate with them. Those within 0.3 eV can differ, since a flatter band nearby can outweigh that state.", "These states are calculated without spin–orbit coupling, which would split In 5p.", "The remaining notes are on the crystal's structure and ground state.", "A crystal with this formula and space group has been made, but this one began from another, predicted structure, and needn't have the same arrangement of atoms.", "r²SCAN puts Cu's and Ag's filled d levels too high, so such a compound's gap is typically 0.6 to 1.1 eV too narrow, and can close."], "caution": "Some of these results are doubtful; see the notes after them.", "structure": {"cell": {"a": 3.852, "c": 22.443}, "sites": [["Ag", "3a", 0, 0, 0], ["In", "3b", 0, 0, 0.5], ["S", "6c", 0, 0, 0.1046]], "relaxed_in": "r²SCAN", "starting_structure": "a calculated one from the Alexandria database"}, "values": {"filled_shells": {"Ag 4d": {"electrons_per_atom": 9.8, "centre_eV": -3.1, "lower_mark_eV": -4.3, "upper_mark_eV": -1.8}, "In 5s": {"electrons_per_atom": 0.9, "centre_eV": -5.86, "lower_mark_eV": -12.7, "upper_mark_eV": -3.0}, "In 5p": {"electrons_per_atom": 1.6, "centre_eV": null, "lower_mark_eV": null, "upper_mark_eV": -1.5}, "S 3p": {"electrons_per_atom": 4.7, "centre_eV": -2.33, "lower_mark_eV": -5.2, "upper_mark_eV": -0.5}}, "shares_within_0.3_eV_of_the_valence_band_top_percent": {"S 3p": 86, "Ag 4d": 10, "In 5p": 1, "the rest": 2}, "shares_within_0.3_eV_of_the_conduction_band_bottom_percent": {"In 5s": 26, "S 3p": 7, "Ag 4d": 6, "In 5p": 1, "the rest": 61}, "shares_of_the_highest_filled_state_percent": {"S 3p": 88, "Ag 4d": 10, "the rest": 2}, "shares_of_the_lowest_empty_state_percent": {"In 5s": 29, "Ag 4d": 7, "the rest": 65}}, "ground_state": {"method": "r²SCAN", "program": "our DFT code", "energy_above_hull_meV_per_atom": 43, "magnetic_order": "none"}, "notes_on_the_results": {"notes": ["Part of In 5p lies far down, among the s bands, which pull its lower mark down to −12.8 eV, and can pull its centre too, which comes out at −5.96 eV, so neither is given as a value.", "The rest of the states lies in shells that aren't named, such as most elements' outer s, or in no orbital, as between the atoms. At the conduction-band bottom it is so large that the named shells are a poor description. Most metals' empty p shells aren't projected on, so their neighbours' counts and shares take in part of that weight.", "The remaining notes are on the crystal's structure and ground state.", "The crystal lies 43 meV per atom above another structure of this formula, a measured one (COD 1509402) in space group I-42d."]}, "run_times": {"this_property": ["Our DFT code, r²SCAN single point with density of states (4 atoms, 8×8×8 k-mesh, 17×17×17 k-mesh for the density of states): 5 s on 16 vCPUs (AMD EPYC)."]}}